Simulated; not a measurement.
{"formula": "K3LiU2S6", "space_group": "C2/m", "property": "Bader charges", "method": {"name": "r²SCAN+rVV10, with Bader's analysis of the density", "program": "our DFT code", "known_error": "In our tests on over 100 crystals, our DFT code's and VASP's mean charges of an element differed by 0.01 e in the median, and by about 0.3 e at most, in perchlorates, where our DFT code's match a calculation with all the electrons."}, "notes": ["A Bader charge is not an oxidation state: in a salt it's usually smaller, and in an alloy it also counts how the atoms share the space.", "Our own script averages the atoms' charges, and gives any maximum of the density on a bond between two like atoms of a non-metal or metalloid to those atoms.", "Electrons between the atoms, as in an electride, count as an atom's unless the density has a maximum there.", "The values leave out spin–orbit coupling.", "The remaining notes are on the crystal's structure and ground state.", "A partly filled 5f shell has several states in r²SCAN, and a calculation can end in one that is up to 0.1 eV per atom above the lowest, with another gap and another ranking of the magnetic orders.", "The ground state's moments on uranium are the spins alone, without the orbital moments that spin–orbit coupling brings. The real moments on uranium, and their order, may be quite different, or they may vanish.", "r²SCAN puts the filled 5f levels of uranium too high and the empty ones too low, which can close a gap, and then makes its magnetic order unreliable.", "The ground state's two gaps alone don't show whether spin–orbit coupling has inverted the bands.", "r²SCAN+rVV10 can give a metal moments that are too large, or that the real one lacks, and can choose the wrong order."], "caution": "The crystal's structure or ground state is in some doubt; see the notes after the results.", "values": {"mean_charges_e": {"K": 0.8, "Li": 0.92, "U": 2.1, "S": -1.26}, "mean_basin_volumes_Å3": {"K": 20.8, "Li": 4.3, "U": 19.7, "S": 33.3}}, "structure": {"cell": {"a": 6.991, "b": 12.11, "c": 7.584, "beta": 107.71}, "sites": [["K", "2a", 0, 0, 0], ["K", "4g", 0, 0.341, 0], ["Li", "2d", 0, 0.5, 0.5], ["U", "4h", 0, 0.1672, 0.5], ["S", "4i", 0.2205, 0, 0.7002], ["S", "8j", 0.2423, 0.3255, 0.7045]], "relaxed_in": "r²SCAN+rVV10", "starting_structure": "a calculated one from the Alexandria database"}, "ground_state": {"method": "r²SCAN+rVV10", "program": "our DFT code", "energy_above_hull_meV_per_atom": 1, "magnetic_order": "ferromagnetic", "kind_of_order_is_decided_in_this_method": false}, "notes_on_the_results": {"notes": ["The remaining notes are on the crystal's structure and ground state.", "The magnetic order is undecided, since the lowest states are too close to rank with confidence.", "The ground state's bands, in r²SCAN+rVV10, touch or overlap only slightly, and that functional can close a real gap."]}, "run_times": {"this_property": ["Our DFT code, r²SCAN+rVV10 single point with Bader charges (12 atoms, 384 k-points, spin-polarised): 2.8 min on 16 vCPUs (Intel Xeon)."]}}